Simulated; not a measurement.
{"formula": "BaBi2O6", "space_group": "Fddd", "property": "surface energy and band edges", "of": {"face": "(1 1 1)", "termination": "O, with Ba at 0.59 Å beneath it as cut"}, "method": {"name": "r²SCAN on a slab, with HSE06 for the band edges that are marked so", "program": "dft", "known_error": "In our tests on ten faces, ionisation energies were on average 0.4 eV off in HSE06 and 0.8 in r²SCAN, and up to 1.1 and 1.7 too low (MgO), and seven faces' affinities 0.3 and 0.4 eV off on average, and up to 0.9 and 1.2; the surface energy is untested."}, "notes": ["The band edges are the crystal's own, and leave out the face's states in the gap.", "The cut parts a slightly buckled plane of atoms, and a face that ends in the whole plane can have very different values.", "The cut breaks 7.0 Ba–O (2.64 to 2.76 Å) and 3.5 Bi–O (2.12 Å) bonds per nm², for the two new faces together.", "The slab is bare and stoichiometric. A learned potential (PET-OMat) chose its cut and starting positions, from which r²SCAN relaxed it, with its middle held. A reconstruction may have been missed.", "The remaining notes are on the crystal's structure and ground state.", "The gap in r²SCAN is typically 20 to 30% too narrow, by our tests."], "values": {"surface_energy_J_per_m2": 0.72, "ionisation_energy_eV": 6.9, "electron_affinity_eV": 5.29, "ionisation_energy_hse06_eV": 7.64, "electron_affinity_hse06_eV": 5.14, "gap_at_face_eV": 1.37, "filled_surface_states_above_valence_top_eV": 0.24, "tensile_surface_stress_averaged_over_directions_N_per_m": 0.8, "outer_atoms_move_out_from_slab_middle_A": {"O": -0.13}}, "structure": {"origin_choice": 2, "cell": {"a": 7.96, "b": 8.138, "c": 19.291}, "sites": [["Ba", "8a", 0.125, 0.125, 0.125], ["Bi", "16g", 0.125, 0.125, 0.5403], ["O", "16e", 0.4572, 0.125, 0.125], ["O", "32h", 0.087, 0.3695, 0.027]], "relaxed_in": "r²SCAN", "starting_structure": "a guess, made by putting other elements into another crystal's structure, and relaxing or resizing it with learned potentials", "slab": {"atoms": 54, "thickness_A": 16.4, "surface_cell": {"a": 5.69, "b": 10.43, "gamma": 105.5}}}, "ground_state": {"method": "r²SCAN", "program": "dft", "energy_above_hull_meV_per_atom": 24, "magnetic_order": "none"}, "notes_on_the_results": {"notes": ["The values leave out spin–orbit coupling, which takes the crystal's gap from 1.61 to 1.64 eV, and can move both band edges.", "Another cut of this face gives 0.91 J/m².", "The remaining notes are on the crystal's structure and ground state.", "The crystal lies 24 meV per atom above another structure of this formula, one built by analogy with a form of SrBi₂O₆, in space group P-31m."]}, "run_times": {"this_property": ["The learned potential PET-OMat, first guess at the structure, which DFT may not use (18 atoms): 8 s on 4 vCPUs (AMD EPYC).", "The learned potential PET-OMat, screening and relaxations of candidate slabs, 3 runs (at most 128 atoms): from 65 s (1 face) to 7.0 min (13 faces) on 16 vCPUs, summing to 11 min.", "r²SCAN relaxation in a fixed cell, 9 runs (cell with vacuum): from 21 s (36 atoms, 6 k-points, 5 steps) to 2.8 min (54 atoms, 28 k-points, 10 steps) on 16 vCPUs (AMD EPYC), summing to 8.4 min.", "r²SCAN single point, 13 runs: from 10 s (36 atoms, 6 k-points, cell with vacuum) to 80 s (54 atoms, 60 k-points, cell with vacuum) on 16 vCPUs (AMD EPYC), summing to 7.3 min.", "r²SCAN single point, 3 runs (18 atoms): from 12 s (36 k-points) to 17 s (40 k-points) on 4 vCPUs (AMD EPYC), summing to 45 s.", "r²SCAN single point with band energies, 3 runs (cell with vacuum): from 51 s (54 atoms, 8 k-points, bands at 22 k-points) to 94 s (90 atoms, 6 k-points, bands at 14 k-points) on 16 vCPUs (AMD EPYC), summing to 3.7 min.", "r²SCAN single point with band energies (18 atoms, 32 k-points, bands at 1 k-point): 12 s on 4 vCPUs (AMD EPYC).", "HSE06 single point, 5 runs: from 14 s (18 atoms, 32 k-points) to 2.0 min (36 atoms, 8 k-points, cell with vacuum) on 16 vCPUs (AMD EPYC), summing to 6.7 min.", "Together these used 9.9 vCPU-hours.", "These runs were for 4 cuts of its faces together."]}}